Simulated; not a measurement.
{"formula": "C6H16Br2GeP2", "space_group": "C2/c", "property": "Bader charges", "method": {"name": "r²SCAN+rVV10, with Bader's analysis of the density", "program": "our DFT code", "known_error": "In our tests on over 100 crystals, our DFT code's and VASP's mean charges of an element differed by 0.01 e in the median, and by about 0.3 e at most, in perchlorates, where our DFT code's match a calculation with all the electrons."}, "notes": ["Sites are numbered by element in the order of the structure's list, and are given only where an element's atoms differ by 0.05 e or more.", "A Bader charge is not an oxidation state: in a salt it's usually smaller, and in an alloy it also counts how the atoms share the space.", "Our own script averages the atoms' charges, and gives any maximum of the density on a bond between two like atoms of a non-metal or metalloid to those atoms.", "The remaining notes are on the crystal's structure and ground state.", "In a crystal of molecules, the gap in r²SCAN+rVV10 was typically 35 to 45% narrower than by G₀W₀ in our tests."], "values": {"mean_charges_e": {"Ge": 0.67, "C": -0.69, "P": 1.78, "H": 0.08, "Br": -0.66}, "charges_of_unlike_sites_e": {"C1": -0.73, "C2": -0.63, "C3": -0.72}, "mean_basin_volumes_Å3": {"Ge": 25.3, "C": 12.0, "P": 11.4, "H": 6.3, "Br": 38.8}}, "structure": {"cell": {"a": 9.603, "b": 10.838, "c": 12.281, "beta": 110.15}, "sites": [["Ge", "4e", 0, 0.0194, 0.25], ["C", "8f", 0.0323, 0.2195, 0.0239], ["C", "8f", 0.0783, 0.3321, 0.2473], ["C", "8f", 0.1915, 0.3177, 0.7925], ["P", "8f", 0.1111, 0.1913, 0.1777], ["H", "8f", 0.049, 0.1382, 0.9774], ["H", "8f", 0.0856, 0.2394, 0.5004], ["H", "8f", 0.0894, 0.2993, 0.0044], ["H", "8f", 0.0957, 0.4108, 0.1974], ["H", "8f", 0.1338, 0.3341, 0.7005], ["H", "8f", 0.1617, 0.3368, 0.3345], ["H", "8f", 0.1551, 0.2307, 0.819], ["H", "8f", 0.1696, 0.3932, 0.8434], ["Br", "8f", 0.2481, 0.0364, 0.4455]], "relaxed_in": "r²SCAN+rVV10", "starting_structure": "a measured one from the Crystallography Open Database"}, "ground_state": {"method": "r²SCAN+rVV10", "program": "our DFT code", "energy_above_hull_meV_per_atom": 23, "magnetic_order": "none"}, "run_times": {"this_property": ["Our DFT code, r²SCAN+rVV10 single point with Bader charges (54 atoms, 75 k-points): 23 s on 16 vCPUs (AMD EPYC)."]}}